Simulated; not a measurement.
{"defect": "a dangling bond on N, backed by two Si", "passivant": "O in place of the N", "place": "0.4 Å into the amorphous Si₃N₄ from interface 1, Si(001) under Si₃N₄", "stack": "Si₃N₄ on Si(001)", "series": ["one dangling bond's passivants (at H134, a dangling bond on N, backed by two Si) in a stack of Si₃N₄ on Si(001), by the passivant", "O in place of the N on the dangling bonds in a stack of Si₃N₄ on Si(001)"], "model": "The clean cell has 253 atoms and is 11.5 × 11.5 Å in the plane. It repeats 19 Å of Si and 10 Å of amorphous Si₃N₄, with no vacuum. In the plane the Si has r²SCAN's lattice constant (a = 5.444 Å). The film is one small network of about 2.9 g/cm³, which stands in for the glass. 12% of its atoms are H, which its band edges and permittivity leave out. The channel's atoms with one, two and three bonds to N number 1, 6 and 2 at interface 1, and 2, 5 and 3 at interface 2. The cell has one twofold N atom and one fourfold N atom. The cell is one of 48 networks that were annealed by switching bonds under a model of springs, with 18 H atoms on chosen sorts of site. The learned potential PET-MAD relaxed the lowest, and r²SCAN chose among eight for a low energy, a clean gap, a small field in the channel and a usual density. The cell was aged until 47 anneals and pushes with PET-MAD proposed nothing that r²SCAN put 0.01 eV lower. r²SCAN then relaxed its atoms and its period. A real interface has many local structures, and this is only one.", "method": "Plane-wave PAW DFT in our DFT code, with waves that fade out about a cutoff of 510 eV and end at 561, the one k-point (¼, ¼, ¼) and 0.01 eV of Gaussian smearing. The meta-GGA r²SCAN and the screened hybrid HSE06 each relaxed all the atoms, at a fixed lattice. The learned potential PET-MAD, which knows no charge, relaxed 31 starts of the bare defect and 15 with the passivant, and proposed their forms. Rough neutral single points, and then the relaxed states' orbitals, suggested which charges could be stable with the Fermi level between about -1.5 and 2.7 eV on HSE06's scale below. No charge past ±4 was tried, nor past ±2 in a cell that differs from the clean one only by an O atom or an added H. r²SCAN relaxed the likeliest forms, and any that were built by rule, with the charge +3, +2, +1, 0 or −1 when bare and +1 or 0 with the passivant. HSE06 relaxed the lowest of them, and further starts. Each charge's lowest state was then solved again with a free spin and a search for lower electronic states. A charge counts only if it stays at the defect, and its periodic images are removed by this study's own solution of Komsa and Pasquarello's model for layered dielectrics. The single points are only of the charges that HSE06 holds. So small a cell can't show a shallow level. A layer's band edges are calculated apart, in the same functional on a k-mesh, and lined up by the potential at its inner atoms. They are the bulk material's, and lack a thin layer's confinement, though a monolayer's are those of the lone sheet. A crystal's have r²SCAN's shift from spin–orbit coupling, which nothing else has, and a glass's lie in the tails of its bands. No energy has vibrations or temperature.", "known_errors": "Against 10 measured activation energies of H₂'s reaction with dangling bonds and of the H's loss, with zero-point terms, HSE06 was 0.35 eV off on average (16% of their size). That missed our marks, but beat predicting no change between like cases. The others' mean misses were: HISS 0.36 eV (17%), r²SCAN 0.39 eV (18%). At the Si and Ge of a channel, its barriers counted from H₂ in the gas were on average 0.33 eV too low (21%), and its energies to free an H atom 0.48 eV too high (18%). Some of the measured barriers count from H₂ dissolved in the oxide, which could move that first error by 0.1 eV (6%) either way. Those are all in Si, SiGe, SiC or SiO₂, and no other material's, passivant's or step's energy was checked. r²SCAN's anharmonic X–H stretches were on average 2.6% from 12 measured ones, some of them on free surfaces. That failed our check, as it did no better between like cases than predicting no change. Against 10 measured levels of dangling bonds at Si and SiC under SiO₂, HSE06 was 0.58 eV off on average (28% of the gap). That failed our check, as it did no better between like cases than predicting no change. On Si its +1/0 levels were on average 0.31 eV too low (28%), and its 0/−1 levels 0.13 eV too high (12%). On SiC those of a C adatom over a second-layer C, which may not be the measured centre, were 2.01 eV too high (62%). Against 46 measured levels of main-group defects in bulk crystals, placed in the middle of such stacks' channels, HSE06 gave a value for 43, and was 0.13 eV off on average (7% of the gap). That missed our marks, but beat predicting no change between like cases. Against 24 measured levels of transition metals placed likewise, HSE06 was 0.18 eV off on average (13% of the gap). That passed our check. Against 9 measured levels in insulators, which are less surely assigned, HSE06 gave a value for 7, and was 0.54 eV off on average (8% of the insulator's calculated gap), mostly too low. That missed our marks, but beat predicting no change between like cases. Against 36 measured valence offsets at insulators, HSE06 was 0.73 eV off on average (36% of their size), mostly too low. That missed our marks, but beat predicting no change between like cases. HSE06's isotropic hyperfine couplings were a median of 22% from 9 measured ones. That missed our marks, but beat predicting no change between like cases. This stack's HSE06 barrier for holes from Si into amorphous Si₃N₄, as a mean over its interfaces, is 0.43 eV (23%) under the median of 5 laboratories' measurements. This stack's HSE06 barrier for electrons from the valence edge of Si into amorphous Si₃N₄, as a mean over its interfaces, is 0.20 eV (6%) under one laboratory's measurement. At the nitride's K centre (a dangling bond on Si with three N behind it), HSE06 had the neutral's spin on that Si, as measured, at 6 of 6 sites, and the measured negative U at 2 of 6 sites (with no value at 1). The mean of its two levels was 1.22 eV too low (27% of the gap). This is no independent check. A 4×4 k-mesh moved r²SCAN's formation energies of seven defects by up to 0.03 eV (about 1%) in a stack on Si that is 12 Å wide, and a Si vacancy's by 0.18 eV (about 5%) in one of 11 Å. The search for forms had one round unless the method says two, and it can miss a lower one, above all in a glass. After one round, a harder search put some charge over 0.1 eV lower in r²SCAN in 18 of 70 random defects, by 0.55 eV on average (19% of those formation energies) and up to 1.3. After two, a third round did so in 8 of 50 others, by 0.47 eV on average (23% of those formation energies) and up to 1.0. A state with fewer than two unpaired electrons had our DFT code's light search for lower electronic states, and its standard one lowered none of 180 such states. In 139 defects, VASP's r²SCAN levels on the same structures differed by 0.02 eV on average (0.8% of the first layer's HSE06 gap). In 73 cases drawn at random, a wider search from another seed found a passivated form over 0.1 eV lower in r²SCAN for 21, by up to 3.44 eV (74% of its binding energy). In 69 cases, VASP's r²SCAN binding energy on the same structures differed by 0.03 eV on average (0.5%).", "notes": ["Where a charge has rebonded, that goes into its binding and reaction energies too.", "Bare: In HSE06's charge +1 and 0 every held start rebonded, so that the defect left the site at which it was made, or spread into the glass. A level to a charge that stayed includes that rearrangement, which needn't be undone when the carrier returns.", "Bare: In HSE06's charge −1 one of the stack's own H atoms has left its bond (N141–H142), which makes another defect. Its energy and levels include that reaction.", "Bare: The defect may have further levels in its own layer's wider gap, since a charge whose orbital lies in the bands of Si can't be kept on it here.", "With the passivant: None of the other charges that were tried gave HSE06 a deep level in that range. This cell can't show a shallow level.", "With the passivant: The defect may have further levels in its own layer's wider gap, since a charge whose orbital lies in the bands of Si can't be kept on it here."], "conventions": "Edges, levels and orbitals count from each functional's own valence edge of Si, where that layer comes nearest to the bare defect. A built-in field makes that edge vary with depth, which moves any energy that changes the charge. A binding energy is what it takes to remove the passivant, and a reaction energy is negative where passivation gives energy off. An energy at an edge or at mid-gap has the Fermi level there in Si, and each defect in its lowest held charge. Atoms keep their numbers in the clean stack, added ones follow those, and z runs across the layers. Each near atom is at its periodic image nearest the defect, so a bond may cross the cell's edge. An IAO charge is an atom's charge in our DFT code's intrinsic atomic orbitals.", "band_edges_eV": {"HSE06": {"Si": {"valence": 0.0, "conduction": 1.13}, "amorphous Si₃N₄": {"valence": -1.5, "conduction": 2.95}}, "HISS": {"Si": {"valence": 0.0, "conduction": 1.41}, "amorphous Si₃N₄": {"valence": -1.78, "conduction": 3.5}}, "TASK": {"Si": {"valence": 0.0, "conduction": 1.0}, "amorphous Si₃N₄": {"valence": -1.39, "conduction": 3.12}}, "r²SCAN": {"Si": {"valence": 0.0, "conduction": 0.76}, "amorphous Si₃N₄": {"valence": -1.16, "conduction": 2.4}}, "G₀W₀ from HSE06, in the bulk crystal, on HSE06's scale, with no like correction to the defect's levels": {"known_error": "G₀W₀'s edges aren't shown to be better than the hybrids'. It has no vertex terms or vibrations, its gap of Si is 1.41 eV, or 26% over the 1.12 measured at room temperature, and a start from r²SCAN made seven crystals' gaps 6 to 15% narrower.", "Si": {"valence": -0.55, "conduction": 0.86}}}, "reaction_energy_at_mid-gap_eV": {"exchanging atoms with O₂ molecules and N₂ molecules": {"HSE06": -3.65, "HISS": -3.74, "r²SCAN": -3.52}}, "effect on the gap of Si": {"bare, it has a deep level in the gap, with a charge that has rebonded; with the passivant, it is neutral across the gap": ["HSE06", "HISS", "r²SCAN"]}, "lowest_held_charges_as_the_Fermi_level_rises_through_that_gap": {"bare": {"HSE06": ["+1", "0", "−1"], "HISS": ["+1", "0", "−1"], "TASK": ["+1", "0", "−1"], "r²SCAN": ["0", "−1"]}, "passivated": {"HSE06": ["0"], "HISS": ["0"], "r²SCAN": ["0"]}}, "charge_transition_levels_eV": {"bare": {"+1/0": {"HSE06": 0.29, "HISS": 0.46, "TASK": 0.02, "r²SCAN": -0.05}, "0/−1": {"HSE06": 0.58, "HISS": 0.85, "TASK": 0.4, "r²SCAN": 0.34}}, "passivated": "No deep level was found."}, "agreement_of_the_functionals": {"all_give_the_reaction_with_the_elements_one_sign": true, "all_give_one_effect_on_the_gap": true}, "bare_at_mid-gap_in_HSE06": [{"charge": "0", "net_spin_moment_mu_B": 1, "atoms": [{"atom": "N133", "bonds_angstrom": {"Si158": 1.739, "Si117": 1.787, "Si186": 1.804}, "bond_angles_degrees": [105.9, 123.3, 130.2], "iao_charge": -1.06, "iao_charge_in_the_clean_stack": -1.04}, {"atom": "Si158", "bonds_angstrom": {"N238": 1.736, "N133": 1.739, "N227": 1.747}, "bond_angles_degrees": [90.4, 99.8, 130.9], "iao_charge": 1.07, "iao_charge_in_the_clean_stack": 1.19}, {"atom": "Si117", "bonds_angstrom": {"N133": 1.787, "Si103": 2.354, "Si115": 2.407, "Si108": 2.459}, "bond_angles_degrees": [99.9, 100.0, 106.1, 107.9, 108.6, 132.7], "iao_charge": 0.4, "iao_charge_in_the_clean_stack": -0.11}], "new_bonds_angstrom": {"Si117–N133": 1.79}, "broken_bonds_angstrom": {"Si117–Si158": 3.2}, "largest_move_of_a_host_atom_angstrom": {"within 5 Å": 1.18, "beyond": 0.38}, "hirshfeld_spins": {"Si158": 0.53}, "hyperfine_couplings_MHz": [{"atom": "Si158", "isotope": "Si-29", "isotropic": -754.4, "principal_values": [-869.4, -697.6, -696.3]}, {"atom": "N133", "isotope": "N-14", "isotropic": 35.4, "principal_values": [31.6, 31.9, 42.8]}, {"atom": "N227", "isotope": "N-14", "isotropic": 17.0, "principal_values": [12.9, 13.2, 24.8]}, {"atom": "H140", "isotope": "H-1", "isotropic": -7.9, "principal_values": [-19.0, -17.6, 13.0]}], "included_correction_for_periodic_images_eV": 0.0}], "passivated_in_HSE06": [{"charge": "0", "net_spin_moment_mu_B": 0, "atoms": [{"atom": "O254", "bonds_angstrom": {"Si158": 1.611, "Si186": 1.65}, "bond_angles_degrees": [136.4], "iao_charge": -0.92}], "new_bonds_angstrom": {"Si158–O254": 1.61, "Si186–O254": 1.65}, "largest_move_of_a_host_atom_angstrom": {"within 5 Å": 0.1, "beyond": 0.03}, "included_correction_for_periodic_images_eV": 0.0, "near_atoms_angstrom": {"O254": [0.0, 0.0, 0.0], "Si158": [-0.82, -1.24, -0.63], "Si186": [1.57, 0.51, 0.02], "N239": [1.23, 2.03, 0.66], "N229": [2.32, -0.87, 0.83], "N238": [0.35, -2.54, -0.57], "Si117": [-1.12, -0.16, -2.72], "N219": [2.4, 0.79, -1.53], "H140": [0.22, -0.87, 2.84], "Si184": [2.0, -2.25, -0.2], "N227": [-1.98, -2.27, 0.18], "N250": [-1.03, 1.87, 2.39], "Si168": [0.43, 2.58, 2.04], "Si174": [0.51, 3.36, -0.23], "N212": [-1.01, 3.14, -1.12], "N208": [-3.0, 1.78, 0.63], "Si115": [-1.02, 2.31, -2.71]}}], "charges_tried_and_not_held_with_the_passivant": {"HSE06": {"+1": "a hole lay in the stack's own filled states, wholly or in part"}, "r²SCAN": {"+1": "a hole lay in the stack's own filled states, wholly or in part"}}, "run_times": ["r²SCAN relaxation in our DFT code, 14 runs (252 to 253 atoms): 48 to 613 s each on 16 vCPUs (AMD EPYC, AMD EPYC 9R45, Intel Xeon).", "search of the defect's forms with the learned potential PET-MAD, 2 runs (252 atoms): 259 to 699 s each on 16 vCPUs (AMD EPYC).", "r²SCAN single point with a search for lower states in our DFT code, 4 runs (252 to 253 atoms): 81 to 244 s each on 16 vCPUs (AMD EPYC, AMD EPYC 9755, Intel Xeon 6975P-C).", "r²SCAN rough single points on the proposed forms in our DFT code, 4 runs (252 atoms): 48 to 337 s each on 16 vCPUs (AMD EPYC, Intel Xeon).", "HSE06 relaxation in our DFT code, 4 runs (252 to 253 atoms): 280 to 1,020 s each on 16 vCPUs (AMD EPYC, Intel Xeon, Intel Xeon 6975P-C).", "HSE06 single point with a search for lower states in our DFT code, 4 runs (252 to 253 atoms): 389 to 1,247 s each on 32 vCPUs (AMD EPYC, AMD EPYC 9755).", "HISS single point with a search for lower states in our DFT code, 4 runs (252 to 253 atoms): 376 to 1,465 s each on 32 vCPUs (AMD EPYC, AMD EPYC 9755, Intel Xeon).", "TASK single point with a search for lower states in our DFT code, 4 runs (252 to 253 atoms): 80 to 282 s each on 16 vCPUs (AMD EPYC, Intel Xeon 6975P-C).", "r²SCAN relaxation in our DFT code, 3 runs (252 atoms): 13 to 15 s each on one H100.", "r²SCAN single point with a search for lower states in our DFT code (252 atoms): 11 s on one H100.", "HSE06 relaxation in our DFT code, 2 runs (252 atoms): 23 to 36 s each on one H100.", "HSE06 single point with a search for lower states in our DFT code (252 atoms): 30 s on one H100.", "HISS single point with a search for lower states in our DFT code (252 atoms): 64 s on one H100."]}